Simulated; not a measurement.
{"formula": "Cu2CdSnSe3S", "space_group": "Cm", "property": "point defect", "of": {"defect": "Se vacancy", "site": ["Se", "4b", 0.1355, 0.2452, 0.7686]}, "method": {"name": "HSE06 supercell at one k-point, with the atoms held where r²SCAN left them after a search in PBEsol, and corrected for its size", "program": "VASP 6.6.1, with our DFT code for the band gap and the permittivities, and pydefect 0.10.1 for the correction", "known_error": "Seven anion vacancies' levels were 0.5 eV from measured ones on average; those tests had no host whose gap r²SCAN closes."}, "notes": ["VASP then ran HSE06 on one of the defect's structures and on the perfect cell, with the atoms held. Those are the states that were stable in r²SCAN or might become so, and the hybrid hasn't tested any other charge. The valence-band top is the perfect cell's highest level, moved by r²SCAN's step from its k-point to the true top, and the gap of 0.7 eV is HSE06's by our DFT code.", "The values leave out spin–orbit coupling.", "The remaining notes are on the crystal's structure and ground state.", "r²SCAN puts Cu's and Ag's filled d levels too high, so such a compound's gap is typically 0.6 to 1.1 eV too narrow, and can close."], "caution": "Some of these results are doubtful; see the notes after them.", "values": {"host_band_gap_eV": 0.74, "stable_charges": [0], "further_charges_may_be_stable": true, "transition_levels": []}, "structure": {"cell": {"a": 8.172, "b": 8.185, "c": 6.962, "beta": 125.59}, "sites": [["Cu", "4b", 0, 0.2357, 0], ["Cd", "2a", 0.4854, 0, 0.4789], ["Sn", "2a", 0.9977, 0, 0.4849], ["Se", "2a", 0.6104, 0, 0.2018], ["Se", "4b", 0.1355, 0.2452, 0.7686], ["S", "2a", 0.0995, 0, 0.2129]], "relaxed_in": "r²SCAN", "starting_structure": "a calculated one from the Open Quantum Materials Database"}, "ground_state": {"method": "r²SCAN", "program": "our DFT code", "energy_above_hull_meV_per_atom": 13, "magnetic_order": "none"}, "notes_on_the_results": {"notes": ["Charges from +2 to 0 were calculated, in a supercell of 48 atoms whose images lie 10.7 Å apart. There, at one mean-value k-point, away from Γ, VASP relaxed seven defect structures with PBEsol, and then, with r²SCAN, the best at each charge that the defect held. A relaxation stops, often at its first step in the second functional, once it is predicted to gain under 4 meV more in the first or 8 meV in the second, and that gain is counted. One that runs out of steps may have up to 50 meV left. The size correction (after Kumagai and Oba) uses a static permittivity of 12.8 to 13.3 by axis, from our DFT code's perturbation theory with r²SCAN. That functional gives this crystal a direct gap of only 0.07 eV, so the permittivity is a rough one, from a coarse k-mesh that avoids the points of high symmetry. Of two sites it is on the one that is lowest at a charge of +2, by 0.02 eV in PBEsol. Its other charges were started only there, and on another site its levels may differ.", "The defect is neutral at every Fermi level, with no level found in the gap. No positive state was found to be stable in the gap. No negative state was found to be stable in the gap.", "Counting from the valence-band top, the study from r²SCAN's energies, in the same gap, has no level in the gap.", "At a charge of 0, its 2 nearest Cu (at first 2.43 Å away) move about 0.6 Å outwards, its nearest Sn (at first 2.57 Å away) moves about 0.5 Å inwards, and its nearest Cd (at first 2.65 Å away) moves about 0.25 Å inwards.", "No run was made at a negative charge, since the search stops where PBEsol shows no level of the defect's own for more electrons, so such a state isn't ruled out."]}, "run_times": {"this_property": ["Our DFT code, r²SCAN single point (8 atoms, 60 k-points): 20 s on 4 vCPUs (AMD EPYC).", "Our DFT code, HSE06 single point with band energies, 2 runs (8 atoms, 75 k-points): 94 s (bands at 2 k-points) and 2.4 min (bands at 5 k-points) on 16 vCPUs (AMD EPYC).", "Our DFT code, HSE06 single point (8 atoms, 75 k-points): 60 s on 16 vCPUs (AMD EPYC).", "Our DFT code, r²SCAN single point with band energies (8 atoms, 100 k-points, bands at 4 k-points): 28 s on 4 vCPUs (AMD EPYC).", "Our DFT code, r²SCAN DFPT permittivity and Born charges with their ground state (8 atoms, 45 k-points): 2.4 min on 16 vCPUs (AMD EPYC).", "Our DFT code, r²SCAN DFPT Γ-point phonons with their ground state (8 atoms, 45 k-points): 12 min on 16 vCPUs (AMD EPYC).", "pydefect, finite-size charge corrections, 4 runs: 2 s each on 4 vCPUs, summing to 8 s.", "Its runs, timed or not, include those on the perfect crystal, and the semilocal search for the defect's structures."]}}